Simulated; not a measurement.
{"formula": "ZnSe", "space_group": "P6_3mc", "property": "self-trapping of a carrier as a small polaron", "of": {"carrier": "electron"}, "method": {"name": "r²SCAN supercell at one k-point, searched from several distortions in PBEsol, with the carrier's self-interaction avoided by taking its energy from an orbital of the distorted, neutral cell and its forces from a run with a twentieth of it", "program": "VASP 6.6.1, with our DFT code for the permittivities", "known_error": "In 34 cases in oxides and halides, of which only three were free holes, it agreed with measurement on whether a carrier traps itself."}, "notes": ["A starting distortion around a single atom was calculated for Zn, and for no other element.", "The remaining notes are on the crystal's structure and ground state.", "The gap in r²SCAN is typically 20 to 30% too narrow, by our tests."], "caution": "Some of these results are doubtful; see the notes after them.", "values": {"trapping_energy_eV": 0.0}, "structure": {"cell": {"a": 4, "c": 6.57}, "sites": [["Zn", "2b", "1/3", "2/3", 0], ["Se", "2b", "1/3", "2/3", 0.374]], "relaxed_in": "r²SCAN", "starting_structure": "a measured one from the Crystallography Open Database"}, "ground_state": {"method": "r²SCAN", "program": "our DFT code", "energy_above_hull_meV_per_atom": 0, "magnetic_order": "none"}, "notes_on_the_results": {"notes": ["The supercell has 48 atoms, and its images lie 10.4 Å apart. In that cell, at one mean-value k-point, away from Γ, VASP relaxed two starting distortions with PBEsol, in which none bound the electron, and then the likeliest of them with r²SCAN. In r²SCAN, at that k-point, the undistorted cell's lowest empty orbital is 56% on Se and 44% on Zn, counting only what lies within spheres about the atoms, which would miss much of it if it is s-like.", "No self-trapped electron was found. From the likeliest starting structure it spread too far to count as localised in both functionals, even when the forces that it exerts on the atoms were artificially increased. So the trapping energy is given as 0. A large polaron, wider than the cell, isn't ruled out.", "Another form of this crystal is 4 meV per atom lower, so this one may be unstable to a distortion that this supercell can't hold."]}, "run_times": {"this_property": ["Our DFT code, r²SCAN single point (4 atoms, 144 k-points): 6 s on 4 vCPUs (AMD EPYC).", "Our DFT code, r²SCAN DFPT Γ-point phonons, permittivity and Born charges with their ground state (4 atoms, 196 k-points, further k-points of its own for the field's response): 37 s on 4 vCPUs (AMD EPYC).", "pydefect, finite-size charge corrections: 2 s on 4 vCPUs (Intel Xeon)."]}}